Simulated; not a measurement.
{"formula": "Hf3Cu2In3", "space_group": "P-62m", "property": "relaxed structure and formation energy", "method": {"name": "r²SCAN", "program": "dft", "known_error": "On alloys and other crystals with few anions or none in our tests, it missed measured formation enthalpies by 0.05 eV per atom and volumes by 1.5% on average. Its competing phases and elements may have used any of our builds. Put on one zero, their energies agreed within 0.13 meV per atom in nine of ten, but about one magnetic run in fifty ended in another state."}, "notes": ["A learned potential took the relaxation's first steps, and DFT finished it. No distortion of lower symmetry was looked for, except any that an order of spins or orbitals brings, so the crystal may be unstable against one.", "The values with spin–orbit coupling rest on a further run, with no atom moved. All the others leave it out.", "The hull is built from a list of measured and predicted phases of these elements, in the same method. Most of those were relaxed by a learned potential and then loosely by DFT, which in a few left the potential's cell as it was.", "In our tests the cohesive energies of 22 transition metals missed by 0.4 eV per atom on average, and a compound carries its elements' errors in proportion.", "The states at the Fermi level are averaged over about 0.1 eV.", "The formation energy is relative to hcp Hf, fcc Cu and tetragonal In.", "Our list of phases has no other structure of this formula, so none was compared."], "values": {"formation_energy_eV_per_atom": -0.237, "energy_above_hull_meV_per_atom": 35, "cohesive_energy_eV_per_atom": 4.5, "band_gap_eV": 0.0, "states_at_fermi_level_per_eV_per_atom": 0.59, "unenhanced_sommerfeld_coefficient_mJ_per_K2_per_mol_of_atoms": 1.38, "density_g_per_cm3": 10.96, "volume_Å3_per_atom": 19.07, "magnetic_order": "none", "formation_energy_with_spin_orbit_eV_per_atom": -0.24, "band_gap_with_spin_orbit_eV": 0.0, "states_at_fermi_level_with_spin_orbit_per_eV_per_atom": 0.58, "dimensions_of_bonding": 3, "is_polar": false, "nearest_neighbours_Å": {"Hf–Cu": 2.75, "Cu–In": 2.86}, "neighbours": {"Hf": "4 Cu at 2.75 Å, 6 In (2 at 3.04 and 4 at 3.10 Å) and 2 Hf at 3.27 Å", "Cu": "6 Hf at 2.75 Å, 3 In at 2.86 Å and 2 Cu at 3.27 Å", "In": "2 Cu at 2.86 Å, 4 In (2 at 3.04 and 2 at 3.27 Å) and 6 Hf (2 at 3.04 and 4 at 3.10 Å)"}, "lowest_mixture_of_other_formulas": [{"formula": "Hf2Cu2In", "space_group": "P4_2/mnm", "share_of_atoms": 0.625, "formation_energy_eV_per_atom": -0.283, "structure_is_from": "the Materials Project"}, {"formula": "Hf2In5", "space_group": "P4/mbm", "share_of_atoms": 0.292, "formation_energy_eV_per_atom": -0.251, "structure_is_from": "the Materials Project"}, {"formula": "HfIn", "space_group": "P4/mmm", "share_of_atoms": 0.083, "formation_energy_eV_per_atom": -0.257, "structure_is_by_analogy": true}], "energy_above_that_mixture_meV_per_atom": 35}, "structure": {"cell": {"a": 7.337, "c": 3.272}, "sites": [["Hf", "3f", 0.4121, 0, 0], ["Cu", "2d", "1/3", "2/3", 0.5], ["In", "3g", 0.761, 0, 0.5]], "relaxed_in": "r²SCAN", "before_relaxation": {"source": "a calculated one from the Alexandria database", "space_group": "P-62m", "cell": {"a": 7.431, "c": 3.263}, "sites": [["Hf", "3f", 0.411, 0, 0], ["Cu", "2d", "1/3", "2/3", 0.5], ["In", "3g", 0.7614, 0, 0.5]]}}, "notes_on_the_results": {"notes": ["No lower state came from starting with parallel or opposed spins."]}, "run_times": {"relaxation_and_ground_state": ["The learned potential PET-MAD, first guess at the structure, which DFT may not use (8 atoms): 21 s on 4 vCPUs (AMD EPYC).", "r²SCAN single point, 11 runs: from 13 s (8 atoms, 275 k-points, light settings) to 59 s (16 atoms, 150 k-points, spin-polarised, light settings) on 4 vCPUs (AMD EPYC), summing to 4.8 min.", "r²SCAN single point, 3 runs (16 atoms, spin-polarised, light settings): from 36 s (216 k-points) to 41 s (198 k-points) on 16 vCPUs (AMD EPYC), summing to 1.9 min.", "r²SCAN relaxation (8 atoms, 300 k-points, 5 steps): 24 s on 4 vCPUs (AMD EPYC).", "r²SCAN single point with band energies (8 atoms, 324 k-points, bands at 144 k-points): 39 s on 4 vCPUs (AMD EPYC).", "r²SCAN single point with density of states (8 atoms, 144 k-points, 1,152-point k-mesh for the density of states): 20 s on 4 vCPUs (AMD EPYC).", "r²SCAN+SOC single point with density of states (8 atoms, 144 k-points, 1,152-point k-mesh for the density of states): 31 s on 16 vCPUs (AMD EPYC).", "Together these used 66 vCPU-minutes."]}}